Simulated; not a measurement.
{"series": "Capture at the levels of Au_i in α-quartz SiO₂", "what_changes": "the charge", "about": "These values are gathered from the members' own records, and the series may have further members that aren't given here. A pair of members is compared in the methods that have both. The methods disagree on it if two put it in opposite orders, each by more than any stated margin, and it's otherwise too close to tell if one is within that margin. Signs are counted likewise. A percentage is null where the mean size is within the margin. Agreement between methods doesn't show that they're right.", "quantities": [{"quantity": "the level above the valence band, in eV", "methods_and_checks": ["DFT, in supercells of 120 to 224 sites, with the screened hybrid HSE06, r²SCAN with 1/ε∞ of exact exchange (DD-r²SCAN), the middle-range hybrid HISS and plain r²SCAN. Each has its own band edges and its own curves, along the line between the two charges' minima. A small v is a vacancy. HSE06's levels passed their lab check, missing 55 measured ones, mostly in Si, Ge and GaN, by 0.13 eV on average (10% of the gap), while HISS's and r²SCAN's failed it. HSE06's differences within a host missed by 0.14 eV, nearly their own mean size, its only three in oxides were about 0.4 eV too shallow, and no gate oxide or silicon nitride was checked."], "members": [{"member": "(+2/+1)", "note": "Its own record has further notes. It's outside the gap in r²SCAN.", "HSE06": 0.68, "DD-r²SCAN": 2.19, "HISS": 1.31, "r²SCAN": -0.04}, {"member": "(+1/0)", "note": "0 is never the stable charge. Its own record has further notes.", "HSE06": 5.16, "DD-r²SCAN": 6.96, "HISS": 6.05, "r²SCAN": 4.18}], "agreement": {"margin": 0.03, "all methods": {"on_each_pair's_order": {"disagree": 0}}, "DD-r²SCAN against HSE06": {"on_each_member's_sign": {"disagree": 0}, "on_each_pair's_order": {"disagree": 0}, "mean_difference": 1.65, "mean_absolute_difference_as_percent_of_the_mean_size": 56.7, "mean_absolute_difference_in_changes_between_members_as_percent_of_their_mean_size": 6.5}, "HISS against HSE06": {"on_each_member's_sign": {"disagree": 0}, "on_each_pair's_order": {"disagree": 0}, "mean_difference": 0.76, "mean_absolute_difference_as_percent_of_the_mean_size": 26.0, "mean_absolute_difference_in_changes_between_members_as_percent_of_their_mean_size": 5.8}, "r²SCAN against HSE06": {"on_each_pair's_order": {"disagree": 0}, "mean_difference": -0.85, "mean_absolute_difference_as_percent_of_the_mean_size": 29.1, "mean_absolute_difference_in_changes_between_members_as_percent_of_their_mean_size": 5.8}}}, {"quantity": "the mean of the two charges' relaxation energies, in eV", "methods_and_checks": ["DFT, in supercells of 120 to 224 sites, with the screened hybrid HSE06, r²SCAN with 1/ε∞ of exact exchange (DD-r²SCAN), the middle-range hybrid HISS and plain r²SCAN. Each has its own band edges and its own curves, along the line between the two charges' minima. A small v is a vacancy. These missed their lab check: 20 in HSE06, mostly in GaN, were too large by 0.17 eV on average (53% of their mean), as an offset and not a factor, though changes within a host were good to 28%."], "members": [{"member": "(+2/+1)", "note": "Its own record has further notes. r²SCAN's rests on an extended curve.", "HSE06": 1.1, "DD-r²SCAN": 1.21, "HISS": 1.2, "r²SCAN": 0.95}, {"member": "(+1/0)", "note": "0 is never the stable charge. Its own record has further notes.", "HSE06": 1.85, "DD-r²SCAN": 1.94, "HISS": 1.96, "r²SCAN": 1.8}], "agreement": {"margin": 0.03, "all methods": {"on_each_member's_sign": {"disagree": 0}, "on_each_pair's_order": {"disagree": 0}}, "DD-r²SCAN against HSE06": {"on_each_member's_sign": {"disagree": 0}, "on_each_pair's_order": {"disagree": 0}, "mean_difference": 0.1, "mean_absolute_difference_as_percent_of_the_mean_size": 6.8, "mean_absolute_difference_in_changes_between_members_as_percent_of_their_mean_size": 2.7}, "HISS against HSE06": {"on_each_member's_sign": {"disagree": 0}, "on_each_pair's_order": {"disagree": 0}, "mean_difference": 0.105, "mean_absolute_difference_as_percent_of_the_mean_size": 7.1, "mean_absolute_difference_in_changes_between_members_as_percent_of_their_mean_size": 1.3}, "r²SCAN against HSE06": {"on_each_member's_sign": {"disagree": 0}, "on_each_pair's_order": {"disagree": 0}, "mean_difference": -0.1, "mean_absolute_difference_as_percent_of_the_mean_size": 6.8, "mean_absolute_difference_in_changes_between_members_as_percent_of_their_mean_size": 13.3}}}, {"quantity": "the classical barrier to capturing a hole, in eV, where the level is in the gap and the curves give one under 2.5", "methods_and_checks": ["DFT, in supercells of 120 to 224 sites, with the screened hybrid HSE06, r²SCAN with 1/ε∞ of exact exchange (DD-r²SCAN), the middle-range hybrid HISS and plain r²SCAN. Each has its own band edges and its own curves, along the line between the two charges' minima. A small v is a vacancy. These missed their lab check: half of 16 in HSE06 were 0.12 to 2.3 eV where the measured activation energy is under 0.09, so a high one doesn't show that the real capture is slow."], "members": [{"member": "(+2/+1)", "note": "Its own record has further notes.", "HSE06": 0.03, "HISS": 0.01}, {"member": "(+1/0)", "note": "0 is never the stable charge. Its own record has further notes. HSE06's is over 2.5."}]}]}